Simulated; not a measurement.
{"formula": "Ca3Ce2ThAs6", "space_group": "C2/m", "property": "relaxed structure and formation energy", "method": {"name": "r²SCAN+rVV10", "program": "our DFT code", "known_error": "On compounds with a large volume per atom in our tests, it missed measured formation enthalpies by 0.06 eV per atom and volumes by 1.7% on average. Its competing phases and elements may have used any of our builds. Put on one zero, their energies agreed within 0.13 meV per atom in nine of ten, but about one magnetic run in fifty ended in another state."}, "notes": ["A learned potential took the relaxation's first steps, and DFT finished it. No distortion of lower symmetry was looked for, except any that an order of spins or orbitals brings, so the crystal may be unstable against one.", "The values with spin–orbit coupling rest on a further run, with no atom moved. All the others leave it out. In our tests on ThN and ThTe, the coupling raised the formation energy by 0.01 eV per atom in our DFT code, but by 0.06 and 0.03 in VASP.", "The hull is built from a list of measured and predicted phases of these elements, in the same method. Most of those were relaxed by a learned potential and then loosely by DFT, which in a few left the potential's cell as it was.", "In our tests the cohesive energies of Th to Cm missed by up to 1 eV per atom.", "A label such as Ca1 counts that element's sites, in the structure's order.", "The formation energy is relative to fcc Ca, fcc Ce, fcc Th and grey As.", "Our list of phases has no other structure of this formula, so none was compared.", "r²SCAN leaves the 4f electron of trivalent Ce at the Fermi level, which can make an insulator a metal. A partly filled 4f shell has several states in r²SCAN, and a calculation can end in one that is up to 0.1 eV per atom above the lowest.", "Thorium has no stable isotope, so this crystal is radioactive."], "caution": "Some of these results are doubtful; see the notes after them.", "structure": {"cell": {"a": 7.353, "b": 12.74, "c": 7.241, "beta": 109.79}, "sites": [["Ca", "2a", 0, 0, 0], ["Ca", "4g", 0, 0.3337, 0], ["Ce", "4h", 0, 0.1668, 0.5], ["Th", "2d", 0, 0.5, 0.5], ["As", "4i", 0.2418, 0, 0.7376], ["As", "8j", 0.2478, 0.3313, 0.7371]], "relaxed_in": "r²SCAN+rVV10", "before_relaxation": {"source": "a calculated one from the Alexandria database", "space_group": "C2/m", "cell": {"a": 7.406, "b": 12.825, "c": 7.278, "beta": 109.82}, "sites": [["Ca", "2a", 0, 0, 0], ["Ca", "4g", 0, 0.3338, 0], ["Ce", "4h", 0, 0.1667, 0.5], ["Th", "2d", 0, 0.5, 0.5], ["As", "4i", 0.2419, 0, 0.7365], ["As", "8j", 0.2472, 0.3315, 0.7362]]}}, "values": {"formation_energy_eV_per_atom": -1.538, "energy_above_hull_meV_per_atom": 1, "cohesive_energy_eV_per_atom": 4.88, "band_gap_eV": 0.7, "gap_is_direct": false, "least_direct_gap_eV": 0.74, "density_g_per_cm3": 5.63, "volume_Å3_per_atom": 26.6, "magnetic_order": "none", "formation_energy_with_spin_orbit_eV_per_atom": -1.544, "band_gap_with_spin_orbit_eV": 0.62, "least_direct_gap_with_spin_orbit_eV": 0.65, "dimensions_of_bonding": 3, "is_polar": false, "nearest_neighbours_Å": {"Ce–As": 2.92, "Th–As": 2.96, "Ca–As": 3.01}, "neighbours": {"Ca1": "6 As (2 at 3.01 and 4 at 3.05 Å) [CaAs₆ octahedron]", "Ca2": "6 As (2 at 3.02, 2 at 3.04 and 2 at 3.05 Å) [CaAs₆ octahedron]", "Ce": "6 As (4 at 2.92 and 2 at 2.93 Å) [CeAs₆ octahedron]", "Th": "6 As at 2.96 Å [ThAs₆ octahedron, angles 87 to 93°]", "As1": "2 Ce at 2.93 Å, 1 Th at 2.96 Å and 3 Ca (1 at 3.01 and 2 at 3.04 Å)", "As2": "2 Ce at 2.92 Å, 1 Th at 2.96 Å and 3 Ca (1 at 3.02 and 2 at 3.05 Å)"}, "lowest_mixture_of_other_formulas": [{"formula": "CaCe5As6", "space_group": "C2/m", "share_of_atoms": 0.4, "formation_energy_eV_per_atom": -1.657, "structure_is_from": "Alexandria"}, {"formula": "CaThAs2", "space_group": "R-3m", "share_of_atoms": 0.333, "formation_energy_eV_per_atom": -1.596, "structure_is_from": "Alexandria"}, {"formula": "CaAs", "space_group": "P-62m", "share_of_atoms": 0.267, "formation_energy_eV_per_atom": -1.292, "structure_is_from": "the Materials Project"}], "energy_above_that_mixture_meV_per_atom": 1}, "notes_on_the_results": {"notes": ["Through its 6 As, each Ca shares edges with 6 Ca, 4 Ce and 2 Th, and corners with 4 Ce and 2 Th. Through its 6 As, Ce shares edges with 6 Ca, 3 Ce and 3 Th, and corners with 6 Ca. Through its 6 As, Th shares edges with 6 Ca and 6 Ce, and corners with 6 Ca.", "No moments survive from a start with parallel spins.", "The band gap is indirect, from Γ to the zone-boundary point k = (0, 1, 0.5). The least direct gap lies at Γ. Here k is in the reciprocal axes of the conventional cell.", "At its size, the gap in r²SCAN+rVV10 is typically 20 to 40% too narrow, by our tests, and can be under half the real one.", "Its Ce comes out tetravalent, with no moment, which is doubtful in a compound without N, O, F or Cl: in our tests Ce was trivalent in all 30 such compounds that had a gap and a measured structure, though most of their formulas ask for that. So the real crystal, if it exists, may have moments on Ce, and then a narrower gap or none, whatever the method's usual error."]}, "run_times": {"relaxation_and_ground_state": ["The learned potential PET-MAD, first guess at the structure, which DFT may not use (12 atoms): 9 s on 4 vCPUs (AMD EPYC).", "Our DFT code, r²SCAN+rVV10 single point, 2 runs (12 atoms, 36 k-points): 10 s and 17 s (spin-polarised) on 4 vCPUs (AMD EPYC).", "Our DFT code, r²SCAN+rVV10 single point, 2 runs (12 atoms): 8 s (5×5×5 k-mesh) and 14 s (192 k-points) on 16 vCPUs (AMD EPYC).", "Our DFT code, r²SCAN+rVV10 relaxation (12 atoms, 4×4×4 k-mesh, 4 steps): 13 s on 16 vCPUs (AMD EPYC).", "Our DFT code, r²SCAN+rVV10 single point with band energies, 2 runs (12 atoms, 80 k-points): 10 s (bands at 36 k-points) and 24 s (bands at 130 k-points) on 16 vCPUs (AMD EPYC).", "Our DFT code, r²SCAN+rVV10+SOC single point with band energies (12 atoms, 36 k-points, bands at 12 k-points): 17 s on 16 vCPUs (AMD EPYC).", "Together these used 25 vCPU-minutes."]}}